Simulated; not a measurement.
{"formula": "BiAuOTe", "space_group": "P4/nmm", "property": "orbital make-up of the electronic states", "method": {"name": "r²SCAN, with Löwdin's projections of the states", "program": "our DFT code", "known_error": "In our tests on 61 crystals, our DFT code and VASP agreed within 0.05 eV on a centre and 1 point on a share nine times in ten, but another choice of orbitals often changes a share by 10 to 60% of itself, and typically moves a centre by 0.1 eV, or by 0.3 for an early metal's d and 0.7 for a metal's p."}, "notes": ["Our DFT code projects the states on free atoms' orbitals, made orthogonal by Löwdin's method, and our own script averages over energy, so counts and shares are approximate.", "A shell's centre is the mean energy of the middle 80% of its filled states, over all its element's atoms, and its marks are the means around their 10% and 90% points. Its count includes its share of the bonds, so a formally empty shell has one too.", "What a shell has below the lowest energy that is counted, as in the 2s bands of N, O and F, is left out, so its count can be short.", "Energies are from the valence-band top, and states are counted down to −12 eV, or −17 for Bi 6s and Te 5s. A shell may have gaps between its marks, so its centre is a mean and needn't be a level. Weight in a distant band can pull a mark far out, and the centre too.", "The shares of the highest filled and the lowest empty state are means over any states that are degenerate with them. Those within 0.3 eV can differ, since a flatter band nearby can outweigh that state.", "The rest of the states lies in shells that aren't named, such as most elements' outer s, or in no orbital, as between the atoms. Most metals' empty p shells aren't projected on, so their neighbours' counts and shares take in part of that weight.", "These states are calculated without spin–orbit coupling, which would split Au 5d, Bi 6p and Te 5p, and could mix or swap the make-up of the band edges.", "The remaining notes are on the crystal's structure and ground state.", "The ground state's two gaps alone don't show whether spin–orbit coupling has inverted the bands.", "Without spin–orbit coupling, the gap in r²SCAN of a compound of Pb, Bi or Po can be far wider than the real one, as it is in PbTe and Bi₂Te₃.", "With spin–orbit coupling a gap in r²SCAN is usually too narrow, unless the bands are inverted, so it needn't be nearer the real one than the gap without."], "structure": {"origin_choice": 2, "cell": {"a": 4.054, "c": 10.251}, "sites": [["Bi", "2c", 0.25, 0.25, 0.3812], ["Au", "2a", 0.75, 0.25, 0], ["O", "2b", 0.75, 0.25, 0.5], ["Te", "2c", 0.25, 0.25, 0.795]], "relaxed_in": "r²SCAN", "starting_structure": "a calculated one from the Open Quantum Materials Database"}, "values": {"filled_shells": {"Bi 6s": {"electrons_per_atom": 1.8, "centre_eV": -10.63, "lower_mark_eV": -12.4, "upper_mark_eV": -3.5}, "Bi 6p": {"electrons_per_atom": 1.6, "centre_eV": -4.87, "lower_mark_eV": -7.0, "upper_mark_eV": -1.5}, "Au 5d": {"electrons_per_atom": 9.8, "centre_eV": -4.27, "lower_mark_eV": -5.8, "upper_mark_eV": -2.2}, "O 2p": {"electrons_per_atom": 4.9, "centre_eV": -4.58, "lower_mark_eV": -7.2, "upper_mark_eV": -2.7}, "Te 5s": {"electrons_per_atom": 1.9, "centre_eV": -11.47, "lower_mark_eV": -12.6, "upper_mark_eV": -6.8}, "Te 5p": {"electrons_per_atom": 4.5, "centre_eV": -2.91, "lower_mark_eV": -6.1, "upper_mark_eV": -0.6}}, "shares_within_0.3_eV_of_the_valence_band_top_percent": {"Te 5p": 76, "Au 5d": 13, "Bi 6p": 5, "O 2p": 4, "Bi 6s": 1, "Te 5s": 1, "the rest": 2}, "shares_within_0.3_eV_of_the_conduction_band_bottom_percent": {"Bi 6p": 63, "Te 5p": 9, "Te 5s": 9, "O 2p": 2, "Au 5d": 1, "Bi 6s": 1, "the rest": 15}, "shares_of_the_highest_filled_state_percent": {"Te 5p": 84, "Au 5d": 12, "O 2p": 2, "Bi 6p": 1, "the rest": 1}, "shares_of_the_lowest_empty_state_percent": {"Bi 6p": 53, "Te 5s": 17, "Te 5p": 9, "Bi 6s": 4, "Au 5d": 2, "O 2p": 1, "the rest": 15}}, "ground_state": {"method": "r²SCAN", "program": "our DFT code", "energy_above_hull_meV_per_atom": 99, "magnetic_order": "none"}, "run_times": {"this_property": ["Our DFT code, r²SCAN single point with density of states (8 atoms, 147 k-points, 1,176-point k-mesh for the density of states): 11 s on 16 vCPUs (AMD EPYC)."]}}